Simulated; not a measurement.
{"formula": "EuB2O4", "space_group": "Pbcn", "property": "infrared spectrum", "method": {"name": "r²SCAN, from the harmonic vibrations at Γ and the Born charges, with those charges from Berry phases, and with the electronic permittivity in HSE06", "program": "dft", "known_error": "In our tests of r²SCAN on 200 measured infrared and Raman lines of 41 crystals, half of the frequencies were within 1.6% and nine in ten within 7%, soft ones worst, but no intensity was compared with a measurement; none of those tests was on a magnet."}, "notes": ["In our tests HSE06's electronic permittivity was 5% below the measured one in MnO, but 20 and 51% above it in two compounds of Eu.", "By symmetry, the optical modes are 10Ag + 11B1g + 10B2g + 11B3g, seen in Raman spectra alone; 10B1u + 9B2u + 10B3u, seen in infrared spectra alone; and 10Au, seen in neither.", "Only a few kinds of bond are examined in naming a mode's motion, so it may also stretch others.", "The lines are at their harmonic, transverse frequencies. Stability away from Γ wasn't calculated. Intensities are areas, averaged over directions and for a mole of the formula as it's written. A relative one has the largest as 100, and is null where symmetry forbids the line. Brackets give the direction of the field that is absorbed. Only the main shares of the kinetic energy are given.", "The remaining notes are on the crystal's structure and ground state.", "r²SCAN can make the volume of a compound of divalent Eu 5% too small.", "r²SCAN puts europium's filled 4f states too high, so the real gap may be much wider than r²SCAN's.", "r²SCAN can choose the wrong magnetic order, or give one to a crystal that really has none."], "caution": "The crystal's structure or ground state is in some doubt; see the notes after the results.", "values": {"infrared_active_lines": 29, "strongest_line_cm-1": 1394, "its_intensity_km_per_mol": 2969, "total_intensity_km_per_mol": 6268, "highest_polar_longitudinal_frequency_cm-1": 1591, "lines": [{"frequency_cm-1": 40, "symmetry": "B3u (∥ a)", "relative_intensity": 0, "raman_active": false, "kinetic_energy": "Eu 83%, O 16%"}, {"frequency_cm-1": 63, "symmetry": "Ag", "relative_intensity": null, "raman_active": true, "kinetic_energy": "Eu 64%, O 27%"}, {"frequency_cm-1": 63, "symmetry": "B1g", "relative_intensity": null, "raman_active": true, "kinetic_energy": "Eu 77%, O 17%"}, {"frequency_cm-1": 67, "symmetry": "B3g", "relative_intensity": null, "raman_active": true, "kinetic_energy": "O 51%, Eu 33%, B 16%"}, {"frequency_cm-1": 74, "symmetry": "Au", "relative_intensity": null, "raman_active": false, "kinetic_energy": "Eu 98%"}, {"frequency_cm-1": 87, "symmetry": "B2u (∥ b)", "relative_intensity": 0, "raman_active": false, "kinetic_energy": "O 76%, B 21%"}, {"frequency_cm-1": 90, "symmetry": "B2g", "relative_intensity": null, "raman_active": true, "kinetic_energy": "Eu 99%"}, {"frequency_cm-1": 92, "symmetry": "Ag", "relative_intensity": null, "raman_active": true, "kinetic_energy": "O 70%, B 20%"}, {"frequency_cm-1": 93, "symmetry": "B1u (∥ c)", "relative_intensity": 0, "raman_active": false, "kinetic_energy": "O 67%, Eu 18%, B 15%"}, {"frequency_cm-1": 98, "symmetry": "B3g", "relative_intensity": null, "raman_active": true, "kinetic_energy": "Eu 58%, O 37%"}, {"frequency_cm-1": 119, "symmetry": "B1g", "relative_intensity": null, "raman_active": true, "kinetic_energy": "Eu 91%"}, {"frequency_cm-1": 119, "symmetry": "B1u (∥ c)", "relative_intensity": 0, "raman_active": false, "kinetic_energy": "O 55%, Eu 26%, B 19%"}, {"frequency_cm-1": 128, "symmetry": "B3g", "relative_intensity": null, "raman_active": true, "kinetic_energy": "Eu 56%, O 32%"}, {"frequency_cm-1": 134, "symmetry": "B2u (∥ b)", "relative_intensity": 4, "raman_active": false, "kinetic_energy": "O 50%, Eu 33%, B 17%"}, {"frequency_cm-1": 139, "symmetry": "B1u (∥ c)", "relative_intensity": 0, "raman_active": false, "kinetic_energy": "Eu 81%, O 15%"}, {"frequency_cm-1": 141, "symmetry": "Ag", "relative_intensity": null, "raman_active": true, "kinetic_energy": "O 56%, Eu 25%, B 19%"}, {"frequency_cm-1": 145, "symmetry": "B3g", "relative_intensity": null, "raman_active": true, "kinetic_energy": "Eu 47%, O 40%"}, {"frequency_cm-1": 146, "symmetry": "Au", "relative_intensity": null, "raman_active": false, "kinetic_energy": "O 91%"}, {"frequency_cm-1": 149, "symmetry": "B1g", "relative_intensity": null, "raman_active": true, "kinetic_energy": "O 84%"}, {"frequency_cm-1": 154, "symmetry": "B3u (∥ a)", "relative_intensity": 0, "raman_active": false, "kinetic_energy": "O 91%"}, {"frequency_cm-1": 159, "symmetry": "B2g", "relative_intensity": null, "raman_active": true, "kinetic_energy": "O 98%"}, {"frequency_cm-1": 172, "symmetry": "B3u (∥ a)", "relative_intensity": 4, "raman_active": false, "kinetic_energy": "O 62%, Eu 28%"}, {"frequency_cm-1": 179, "symmetry": "B1g", "relative_intensity": null, "raman_active": true, "kinetic_energy": "O 76%"}, {"frequency_cm-1": 186, "symmetry": "Au", "relative_intensity": null, "raman_active": false, "kinetic_energy": "O 85%, B 15%"}, {"frequency_cm-1": 194, "symmetry": "B3g", "relative_intensity": null, "raman_active": true, "kinetic_energy": "O 85%"}, {"frequency_cm-1": 199, "symmetry": "B1u (∥ c)", "relative_intensity": 4, "raman_active": false, "kinetic_energy": "O 84%"}, {"frequency_cm-1": 201, "symmetry": "B2g", "relative_intensity": null, "raman_active": true, "kinetic_energy": "O 75%, B 25%"}, {"frequency_cm-1": 211, "symmetry": "B3u (∥ a)", "relative_intensity": 2, "raman_active": false, "kinetic_energy": "O 73%, Eu 17%"}, {"frequency_cm-1": 215, "symmetry": "B1g", "relative_intensity": null, "raman_active": true, "kinetic_energy": "O 83%"}, {"frequency_cm-1": 255, "symmetry": "B2g", "relative_intensity": null, "raman_active": true, "kinetic_energy": "O 90%"}, {"frequency_cm-1": 259, "symmetry": "Ag", "relative_intensity": null, "raman_active": true, "kinetic_energy": "O 94%"}, {"frequency_cm-1": 285, "symmetry": "B2u (∥ b)", "relative_intensity": 0, "raman_active": false, "kinetic_energy": "O 92%"}, {"frequency_cm-1": 288, "symmetry": "Au", "relative_intensity": null, "raman_active": false, "kinetic_energy": "O 89%"}, {"frequency_cm-1": 305, "symmetry": "B1u (∥ c)", "relative_intensity": 0, "raman_active": false, "kinetic_energy": "O 92%"}, {"frequency_cm-1": 308, "symmetry": "B3g", "relative_intensity": null, "raman_active": true, "kinetic_energy": "O 94%"}, {"frequency_cm-1": 309, "symmetry": "B2u (∥ b)", "relative_intensity": 2, "raman_active": false, "kinetic_energy": "O 94%"}, {"frequency_cm-1": 314, "symmetry": "Ag", "relative_intensity": null, "raman_active": true, "kinetic_energy": "O 93%"}, {"frequency_cm-1": 366, "symmetry": "Au", "relative_intensity": null, "raman_active": false, "kinetic_energy": "O 95%"}, {"frequency_cm-1": 375, "symmetry": "B2g", "relative_intensity": null, "raman_active": true, "kinetic_energy": "O 97%"}, {"frequency_cm-1": 378, "symmetry": "B3u (∥ a)", "relative_intensity": 0, "raman_active": false, "kinetic_energy": "O 96%"}, {"frequency_cm-1": 385, "symmetry": "B1g", "relative_intensity": null, "raman_active": true, "kinetic_energy": "O 96%"}, {"frequency_cm-1": 627, "symmetry": "B2u (∥ b)", "relative_intensity": 5, "raman_active": false, "kinetic_energy": "O 69%, B 31%"}, {"frequency_cm-1": 630, "symmetry": "B3g", "relative_intensity": null, "raman_active": true, "kinetic_energy": "O 70%, B 30%"}, {"frequency_cm-1": 631, "symmetry": "Ag", "relative_intensity": null, "raman_active": true, "kinetic_energy": "O 70%, B 30%"}, {"frequency_cm-1": 632, "symmetry": "B1u (∥ c)", "relative_intensity": 0, "raman_active": false, "kinetic_energy": "O 70%, B 29%"}, {"frequency_cm-1": 656, "symmetry": "B3u (∥ a)", "relative_intensity": 0, "raman_active": false, "kinetic_energy": "B 79%, O 21%"}, {"frequency_cm-1": 657, "symmetry": "B1g", "relative_intensity": null, "raman_active": true, "kinetic_energy": "B 75%, O 25%"}, {"frequency_cm-1": 657, "symmetry": "B2g", "relative_intensity": null, "raman_active": true, "kinetic_energy": "B 79%, O 21%"}, {"frequency_cm-1": 659, "symmetry": "Au", "relative_intensity": null, "raman_active": false, "kinetic_energy": "B 72%, O 28%"}, {"frequency_cm-1": 664, "symmetry": "B1u (∥ c)", "relative_intensity": 7, "raman_active": false, "kinetic_energy": "B 62%, O 38%"}, {"frequency_cm-1": 665, "symmetry": "Ag", "relative_intensity": null, "raman_active": true, "kinetic_energy": "B 62%, O 38%"}, {"frequency_cm-1": 691, "symmetry": "B3g", "relative_intensity": null, "raman_active": true, "kinetic_energy": "O 66%, B 34%"}, {"frequency_cm-1": 691, "symmetry": "B2u (∥ b)", "relative_intensity": 4, "raman_active": false, "kinetic_energy": "O 67%, B 33%"}, {"frequency_cm-1": 704, "symmetry": "B1g", "relative_intensity": null, "raman_active": true, "kinetic_energy": "O 74%, B 26%"}, {"frequency_cm-1": 706, "symmetry": "Au", "relative_intensity": null, "raman_active": false, "kinetic_energy": "O 73%, B 27%"}, {"frequency_cm-1": 709, "symmetry": "B3u (∥ a)", "relative_intensity": 0, "raman_active": false, "kinetic_energy": "O 77%, B 23%"}, {"frequency_cm-1": 712, "symmetry": "B2g", "relative_intensity": null, "raman_active": true, "kinetic_energy": "O 77%, B 23%"}, {"frequency_cm-1": 718, "symmetry": "B1u (∥ c)", "relative_intensity": 2, "raman_active": false, "kinetic_energy": "O 73%, B 26%"}, {"frequency_cm-1": 720, "symmetry": "Ag", "relative_intensity": null, "raman_active": true, "kinetic_energy": "O 74%, B 26%"}, {"frequency_cm-1": 745, "symmetry": "B3g", "relative_intensity": null, "raman_active": true, "kinetic_energy": "B 52%, O 48%"}, {"frequency_cm-1": 748, "symmetry": "B2u (∥ b)", "relative_intensity": 1, "raman_active": false, "kinetic_energy": "B 51%, O 49%"}, {"frequency_cm-1": 1081, "symmetry": "B3u (∥ a)", "relative_intensity": 0, "raman_active": false, "kinetic_energy": "O 96%", "motion": "stretches B–O"}, {"frequency_cm-1": 1082, "symmetry": "B2g", "relative_intensity": null, "raman_active": true, "kinetic_energy": "O 97%", "motion": "stretches B–O"}, {"frequency_cm-1": 1084, "symmetry": "Au", "relative_intensity": null, "raman_active": false, "kinetic_energy": "O 99%", "motion": "stretches B–O"}, {"frequency_cm-1": 1084, "symmetry": "B1g", "relative_intensity": null, "raman_active": true, "kinetic_energy": "O 99%", "motion": "stretches B–O"}, {"frequency_cm-1": 1154, "symmetry": "B3g", "relative_intensity": null, "raman_active": true, "kinetic_energy": "B 51%, O 49%", "motion": "stretches B–O"}, {"frequency_cm-1": 1154, "symmetry": "B2u (∥ b)", "relative_intensity": 70, "raman_active": false, "kinetic_energy": "B 51%, O 49%", "motion": "stretches B–O"}, {"frequency_cm-1": 1155, "symmetry": "Ag", "relative_intensity": null, "raman_active": true, "kinetic_energy": "B 51%, O 49%", "motion": "stretches B–O"}, {"frequency_cm-1": 1155, "symmetry": "B1u (∥ c)", "relative_intensity": 0, "raman_active": false, "kinetic_energy": "B 51%, O 49%", "motion": "stretches B–O"}, {"frequency_cm-1": 1177, "symmetry": "B1g", "relative_intensity": null, "raman_active": true, "kinetic_energy": "B 90%", "motion": "stretches B–O"}, {"frequency_cm-1": 1182, "symmetry": "B3u (∥ a)", "relative_intensity": 0, "raman_active": false, "kinetic_energy": "B 87%", "motion": "stretches B–O"}, {"frequency_cm-1": 1184, "symmetry": "Au", "relative_intensity": null, "raman_active": false, "kinetic_energy": "B 89%", "motion": "stretches B–O"}, {"frequency_cm-1": 1185, "symmetry": "B2g", "relative_intensity": null, "raman_active": true, "kinetic_energy": "B 87%", "motion": "stretches B–O"}, {"frequency_cm-1": 1392, "symmetry": "B1g", "relative_intensity": null, "raman_active": true, "kinetic_energy": "B 71%, O 29%", "motion": "stretches B–O"}, {"frequency_cm-1": 1394, "symmetry": "B3u (∥ a)", "relative_intensity": 100, "raman_active": false, "kinetic_energy": "B 72%, O 28%", "motion": "stretches B–O"}, {"frequency_cm-1": 1406, "symmetry": "Au", "relative_intensity": null, "raman_active": false, "kinetic_energy": "B 71%, O 29%", "motion": "stretches B–O"}, {"frequency_cm-1": 1435, "symmetry": "B3g", "relative_intensity": null, "raman_active": true, "kinetic_energy": "B 71%, O 29%", "motion": "stretches B–O"}, {"frequency_cm-1": 1442, "symmetry": "B2u (∥ b)", "relative_intensity": 2, "raman_active": false, "kinetic_energy": "B 71%, O 29%", "motion": "stretches B–O"}, {"frequency_cm-1": 1465, "symmetry": "B1u (∥ c)", "relative_intensity": 2, "raman_active": false, "kinetic_energy": "B 71%, O 29%", "motion": "stretches B–O"}, {"frequency_cm-1": 1472, "symmetry": "Ag", "relative_intensity": null, "raman_active": true, "kinetic_energy": "B 70%, O 30%", "motion": "stretches B–O"}, {"frequency_cm-1": 1574, "symmetry": "B2g", "relative_intensity": null, "raman_active": true, "kinetic_energy": "B 70%, O 30%", "motion": "stretches B–O"}]}, "structure": {"cell": {"a": 12.044, "b": 4.34, "c": 6.533}, "sites": [["Eu", "4c", 0, 0.2373, 0.25], ["B", "8d", 0.1944, 0.3281, 0.6271], ["O", "8d", 0.0911, 0.2329, 0.5949], ["O", "8d", 0.2111, 0.3525, 0.1479]], "relaxed_in": "r²SCAN", "starting_structure": "a measured one from the Crystallography Open Database"}, "ground_state": {"method": "r²SCAN", "program": "dft", "energy_above_hull_meV_per_atom": 11, "magnetic_order": "ferromagnetic", "kind_of_order_is_decided_in_this_method": false}, "notes_on_the_results": {"notes": ["The Born charges, as means over directions and each element's atoms, are 2.54 for Eu, 2.27 for B and −1.77 for O. A line's dipole needn't follow from the mean Born charges, since their principal values run from 0.77 to 3.21 for B and from −3.04 to −0.65 for O.", "The remaining notes are on the crystal's structure and ground state.", "Going by its formulas, the lowest mixture of competing phases holds more trivalent Eu than the crystal does. r²SCAN binds that ion too weakly, and so puts the crystal too low against that mixture.", "The magnetic order is undecided, since the lowest states are too close to rank with confidence.", "The gap depends on the order: in r²SCAN and on the same k-points, another state, with opposed spins and no net moment, has a gap that is 0.09 eV wider."]}, "run_times": {"this_property": ["r²SCAN finite-difference Γ-point phonons with their ground state (28 atoms, 126 k-points, spin-polarised): 15 min on 16 vCPUs (AMD EPYC).", "r²SCAN single point with Berry-phase polarisation, 22 runs (28 atoms, 162 k-points, spin-polarised): 19 to 91 s each on 16 vCPUs (AMD EPYC), summing to 23 min.", "HSE06 single point (28 atoms, 24 k-points, spin-polarised): 58 s on 16 vCPUs (AMD EPYC).", "HSE06 DFPT permittivity and Born charges with their ground state (28 atoms, 24 k-points, further k-points of its own for the field's response, spin-polarised): 8.8 min on 32 vCPUs (Intel Xeon).", "Together these used 15 vCPU-hours."]}}